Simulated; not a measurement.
{"formula": "Ba2InO3Br", "space_group": "P4/nmm", "property": "spin–orbit splittings at the band edges", "method": {"name": "r²SCAN with spin–orbit coupling", "program": "dft", "known_error": "In our tests on 11 semiconductors with no atom heavier than tellurium, r²SCAN's split-off energies were typically 5% under the measured ones (in Carrier and Wei, arXiv:cond-mat/0403409), while its gaps are usually too narrow, and its spin splittings have had only one test against measurement (Sakano et al., arXiv:1205.3005)."}, "notes": ["The bands, and so the gap, were made self-consistent with spin–orbit coupling, with no atom moved.", "The crystal has an inversion, which with time reversal keeps every level twofold, so no band's spins are split.", "The remaining notes are on the crystal's structure and ground state.", "The gap in r²SCAN is typically 20 to 30% too narrow, by our tests."], "values": {"r²SCAN_gap_without_the_coupling_eV": 2.53, "r²SCAN_gap_with_the_coupling_eV": 2.53, "valence_top_at": "M", "conduction_bottom_at": "Γ", "valence_spin_splitting_meV": 0, "valence_spin_splitting_coefficient_α_eV_Å": 0, "conduction_spin_splitting_meV": 0, "conduction_spin_splitting_coefficient_α_eV_Å": 0}, "structure": {"origin_choice": 2, "cell": {"a": 4.26, "c": 15.612}, "sites": [["Ba", "2c", 0.25, 0.25, 0.0912], ["Ba", "2c", 0.25, 0.25, 0.3374], ["In", "2c", 0.25, 0.25, 0.7947], ["O", "2c", 0.25, 0.25, 0.9284], ["O", "4f", 0.75, 0.25, 0.2277], ["Br", "2c", 0.25, 0.25, 0.5779]], "relaxed_in": "r²SCAN", "starting_structure": "a calculated one from the Materials Project"}, "ground_state": {"method": "r²SCAN", "program": "dft", "energy_above_hull_meV_per_atom": 0, "magnetic_order": "none"}, "notes_on_the_results": {"notes": ["Without the coupling, neither edge is a threefold level that lies clear of the other bands, so no split-off energy is given."]}, "run_times": {"this_property": ["r²SCAN+SOC single point with band energies (14 atoms, 32 k-points, with a search for the band edges over many further k-points): 10 s on 16 vCPUs (AMD EPYC)."]}}